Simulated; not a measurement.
{"formula": "LaScZn10", "space_group": "Pmmm", "property": "Bader charges", "method": {"name": "r²SCAN, with Bader's analysis of the density", "program": "our DFT code", "known_error": "In our tests on over 100 crystals, our DFT code's and VASP's mean charges of an element differed by 0.01 e in the median, and by about 0.3 e at most, in perchlorates, where our DFT code's match a calculation with all the electrons."}, "notes": ["Sites are numbered by element in the order of the structure's list, and are given only where an element's atoms differ by 0.05 e or more.", "A Bader charge is not an oxidation state: in a salt it's usually smaller, and in an alloy it also counts how the atoms share the space.", "Our own script averages the atoms' charges, and gives any maximum of the density on a bond between two like atoms of a non-metal or metalloid to those atoms.", "Electrons between the atoms, as in an electride, count as an atom's unless the density has a maximum there."], "structure": {"cell": {"a": 4.166, "b": 5.278, "c": 9.131}, "sites": [["La", "1a", 0, 0, 0], ["Sc", "1g", 0, 0.5, 0.5], ["Zn", "1d", 0.5, 0, 0.5], ["Zn", "1f", 0.5, 0.5, 0], ["Zn", "2q", 0, 0, 0.3463], ["Zn", "2r", 0, 0.5, 0.1833], ["Zn", "4v", 0.5, 0.2538, 0.2581]], "relaxed_in": "r²SCAN", "starting_structure": "a calculated one from the Alexandria database"}, "values": {"mean_charges_e": {"La": 1.39, "Sc": 1.53, "Zn": -0.29}, "charges_of_unlike_sites_e": {"Zn1": -0.27, "Zn2": -0.34, "Zn3": -0.27, "Zn4": -0.28, "Zn5": -0.3}, "mean_basin_volumes_Å3": {"La": 22.5, "Sc": 13.2, "Zn": 16.5}}, "ground_state": {"method": "r²SCAN", "program": "our DFT code", "energy_above_hull_meV_per_atom": 38, "magnetic_order": "none"}, "run_times": {"this_property": ["Our DFT code, r²SCAN single point with Bader charges (12 atoms, 432 k-points): 58 s on 4 vCPUs (AMD EPYC)."]}}